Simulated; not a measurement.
{"material": "Fm-3m Al(111) on Fd-3m PrMg₂(111)", "family": "joints between two conductors", "design": {"substrate": "PrMg2", "film": "Al", "fit": 1}, "method": "One abrupt interface between two stoichiometric slabs in vacuum, at 0 K, with the film strained to the substrate. Indices are on the axes of each space group's standard setting. Each crystal was relaxed beforehand in r²SCAN+rVV10 in VASP. The learned potential PET-MAD ranked its faces and endings, and with D3 chose the arrangement, and but for magnetic metals and some other magnets set the film's thinning and inner displacements and each slab's far face, which DFT holds as they are. r²SCAN+rVV10 in our DFT code (PAW, 480 eV, dipole correction) relaxed up to 6 Å on each side of the interface, and the same atoms of each slab alone, for up to three pairs of endings. The values are those of the pair with the highest work of separation less the cost of its two cuts, which is the potential's less what the bare slabs gain in DFT.", "check_against_measurements": {"summary": "The works were compared with published values for 30 pairs. The 6 pairs of solid elements, whose values rest on estimated surface energies, were 0.27 J/m² off (root mean square), but the 24 of a metal on a carbide, nitride or boride, mostly measured as liquid drops and then raised by 28% (the median by which the solid metals' calculated surface energies exceed their liquids' measured surface tensions), were 1.3 J/m² too high on average, and their differences hardly beat predicting none (1.15 against 1.26 J/m²). The work functions of 41 faces, nearly all of elements, were 0.31 eV off, and 0.11 eV too low on average. Works between other compounds, and the distance, are unchecked. About a fifth of the library was added after this comparison: most of its magnets, ordered alloys and semimetals, every crystal of over 24 atoms, and those with Pr, Nd or a noble gas.", "properties": {"work of separation": {"bar": "missed, with an error in a change of 1.18 J/m², against a bar of 0.45 and 1.44 for predicting no change", "least_change_taken_as_resolved": "1.45 J/m²"}, "contact potential": {"bar": "missed, with an error in a change of 0.41 eV, against a bar of 0.30 and 0.82 for predicting no change", "least_change_taken_as_resolved": "0.45 eV"}}}, "warnings": ["The 4f electrons of Pr are held in the core, as for a trivalent atom, by pslibrary's PAW files with an added f projector that was set by agreement with VASP.", "Nothing tests how far the two crystals would react in time, or whether this interface could be grown. Other faces, endings or oxygen contents can give very different values."], "substrate": {"formula": "PrMg2", "space_group": "Fd-3m", "lattice_lengths_A": [8.689, 8.689, 8.689], "face": "(111)", "cells_in_the_ending": 1, "outer_planes_before_relaxing": "Pr, Mg at 0.6 Å, Pr at 1.3 Å", "on_the_relaxed_bare_face": "each element's outermost atom lies at a depth of 0.0 Å for Pr and 0.3 Å for Mg", "bare_work_function_eV": 3.24}, "film": {"formula": "Al", "space_group": "Fm-3m", "lattice_lengths_A": [3.978, 3.978, 3.978], "face": "(111)", "cells_in_the_ending": 1, "outer_planes_before_relaxing": "Al, Al at 2.3 Å", "note": "The lattice lengths are the unstrained crystal's, and the bare levels the strained film's.", "bare_work_function_eV": 4.12}, "fit": "19 cells of Al(111) on 4 of PrMg₂(111), with [2-53] along [10-1], in 130.8 Å² and 186 atoms; the film is strained by +0.2% and +0.2% in the plane and +0.0% along its normal", "values": {"work_of_separation_J_per_m2": 2.02, "shortest_distance_across_A": 2.81, "contact_potential_eV": 0.88}, "standard_errors": {}, "definitions": {"work_of_separation_J_per_m2": "The energy to part the interface into two relaxed slabs, with the film still strained.", "shortest_distance_across_A": "The shortest distance between an atom of the substrate and one of the film.", "contact_potential_eV": "The film's work function less the substrate's, on the bare faces that join."}, "search": ["the learned potential PET-MAD, with D3's dispersion, relaxed 32 placings of 2 pairs of endings, and has a work of separation of 2.11 J/m² for this one", "PrMg₂ ends, before relaxing and in one cell of its face, in Pr, Mg at 0.6 Å, Pr at 1.3 Å", "the potential has no spin, and was given La in place of Pr"], "other_endings": ["in the same DFT with PrMg₂ ending in Mg₃, Pr at 1.9 Å, Mg at 2.5 Å, which ranks 0.36 J/m² behind: contact potential +0.26 eV and work of separation 1.65 J/m², with a bare work function of 3.86 eV for PrMg₂ and Al–Mg nearest across (its joined cell's furthest atom, of Al, moved 1.05 Å)"], "bonding": "shortest distance across 2.81 Å (Al–Mg, the film's atom first); contacts within 1.17 times their covalent radii and 0.7 Å of both atoms' shortest: Al–Mg 4.6 per nm² at 2.81–2.99 Å, Al–Pr 21.4 per nm² at 2.81–3.56 Å", "structure": {"cell_A": [[12.288, 0.0, 0.0], [-6.144, 10.642, 0.0], [0.0, 0.0, 40.32]], "symbols": "Mg Mg Mg Pr Mg Pr Mg Mg Mg Pr Mg Pr Mg Mg Mg Pr Mg Pr Mg Mg Mg Pr Mg Pr Mg Mg Mg Pr Mg Pr Mg Mg Mg Pr Mg Pr Mg Mg Mg Pr Mg Pr Mg Mg Mg Pr Mg Pr Mg Mg Mg Pr Mg Pr Mg Mg Mg Pr Mg Pr Mg Mg Mg Pr Mg Pr Mg Mg Mg Pr Mg Pr Al Al Al Al Al Al Al Al Al Al Al Al Al Al Al Al Al Al Al Al Al Al Al Al Al Al Al Al Al Al Al Al Al Al Al Al Al Al Al Al Al Al Al Al Al Al Al Al Al Al Al Al Al Al Al Al Al Al Al Al Al Al Al Al Al Al Al Al Al Al Al Al Al Al Al Al Al Al Al Al Al Al Al Al Al Al Al Al Al Al Al Al Al Al Al Al Al Al Al Al Al Al Al Al Al Al Al Al Al Al Al Al Al Al", "substrate_atoms": 72, "positions_from_the_learned_potential_A": [[4.59, 0.88, 6.8], [1.53, 0.89, 6.8], [3.06, 3.53, 6.8], [-0.01, 3.54, 8.61], [3.07, 1.77, 9.26], [12.28, 0.0, 9.81], [1.54, 2.66, 11.75], [-1.54, 2.66, 11.75], [3.07, 0.0, 11.75], [-0.0, 0.0, 13.63], [-0.0, 3.55, 14.26], [3.07, 1.78, 14.89], [-1.58, 4.45, 16.71], [1.53, 4.47, 16.72], [0.01, 1.71, 16.7], [3.07, 1.78, 18.91], [2.92, 5.22, 19.38], [-0.07, 3.53, 19.47], [1.51, 6.2, 6.8], [-1.54, 6.21, 6.8], [-0.01, 8.85, 6.8], [-3.09, 8.86, 8.61], [-0.01, 7.09, 9.26], [9.21, 5.32, 9.81], [-1.54, 7.98, 11.75], [7.68, 7.98, 11.75], [-0.0, 5.32, 11.75], [-3.07, 5.32, 13.63], [-3.07, 8.87, 14.26], [-0.0, 7.12, 14.92], [-4.63, 9.75, 16.72], [-1.48, 9.8, 16.71], [-3.05, 7.06, 16.71], [-0.18, 7.23, 19.17], [6.12, 0.2, 19.38], [-3.03, 8.84, 19.48], [10.73, 0.88, 6.8], [7.67, 0.89, 6.8], [9.2, 3.53, 6.8], [6.13, 3.54, 8.61], [9.21, 1.77, 9.26], [6.14, 0.0, 9.81], [7.68, 2.66, 11.75], [4.61, 2.66, 11.75], [9.22, 0.0, 11.75], [6.14, 0.0, 13.63], [6.14, 3.55, 14.26], [9.23, 1.78, 14.92], [4.55, 4.47, 16.7], [7.71, 4.47, 16.71], [6.18, 1.77, 16.72], [9.44, 1.89, 19.17], [-3.08, 5.34, 19.39], [6.14, 3.64, 19.48], [7.66, 6.2, 6.8], [4.6, 6.21, 6.8], [6.13, 8.85, 6.8], [3.06, 8.86, 8.61], [6.14, 7.09, 9.26], [3.07, 5.32, 9.81], [4.61, 7.98, 11.75], [1.54, 7.98, 11.75], [6.14, 5.32, 11.75], [3.07, 5.32, 13.63], [3.07, 8.87, 14.26], [6.14, 7.1, 14.92], [1.55, 9.8, 16.82], [4.63, 9.73, 16.82], [3.05, 7.09, 16.82], [6.11, 6.85, 19.16], [-5.98, 10.59, 19.38], [3.07, 8.89, 19.81], [5.67, 0.69, 33.52], [-1.13, 9.84, 31.21], [0.48, 10.02, 28.92], [5.65, 0.69, 26.62], [-1.16, 9.85, 24.27], [0.52, 9.79, 21.92], [7.61, 5.17, 33.52], [6.95, 3.68, 31.21], [8.56, 3.86, 28.92], [7.59, 5.17, 26.62], [6.96, 3.67, 24.33], [8.49, 3.78, 21.82], [5.34, 3.49, 33.52], [4.69, 2.0, 31.21], [6.3, 2.18, 28.92], [5.33, 3.49, 26.62], [4.66, 1.97, 24.26], [6.27, 2.0, 22.05], [3.08, 1.81, 33.52], [2.43, 0.32, 31.21], [4.04, 0.5, 28.92], [3.07, 1.81, 26.62], [2.42, 0.34, 24.27], [4.03, 0.41, 21.79], [-2.74, 9.65, 33.52], [-3.39, 8.16, 31.21], [-1.78, 8.34, 28.92], [-2.75, 9.65, 26.62], [-3.4, 8.14, 24.33], [-1.69, 8.23, 22.13], [7.28, 7.97, 33.52], [6.63, 6.48, 31.21], [8.24, 6.66, 28.92], [7.27, 7.97, 26.62], [6.69, 6.49, 24.33], [8.22, 6.75, 21.82], [5.02, 6.29, 33.52], [4.37, 4.8, 31.21], [5.98, 4.98, 28.92], [5.01, 6.29, 26.62], [4.35, 4.75, 24.27], [6.02, 5.09, 22.13], [2.75, 4.61, 33.52], [2.1, 3.12, 31.21], [3.71, 3.3, 28.92], [2.74, 4.61, 26.62], [2.12, 3.1, 24.26], [3.78, 3.31, 21.79], [0.49, 2.93, 33.52], [-0.16, 1.44, 31.21], [1.45, 1.62, 28.92], [0.48, 2.93, 26.62], [-0.13, 1.44, 24.27], [1.4, 1.66, 21.79], [10.52, 1.25, 33.52], [3.72, 10.4, 31.21], [5.33, 10.58, 28.92], [10.5, 1.25, 26.62], [3.76, 10.52, 24.47], [11.27, 0.01, 21.91], [0.81, 0.13, 33.52], [6.31, 9.28, 31.21], [-4.37, 9.46, 28.92], [0.8, 0.13, 26.62], [6.29, 9.3, 24.34], [-4.49, 9.57, 22.06], [4.7, 9.09, 33.52], [4.04, 7.6, 31.21], [5.65, 7.78, 28.92], [4.68, 9.09, 26.62], [4.13, 7.49, 24.47], [5.61, 7.97, 22.07], [2.43, 7.41, 33.52], [1.78, 5.92, 31.21], [3.39, 6.1, 28.92], [2.42, 7.41, 26.62], [1.81, 5.9, 24.34], [3.57, 6.23, 21.9], [0.17, 5.73, 33.52], [-0.48, 4.24, 31.21], [1.13, 4.42, 28.92], [0.16, 5.73, 26.62], [-0.49, 4.23, 24.33], [1.29, 4.47, 22.04], [-2.1, 4.05, 33.52], [9.54, 2.56, 31.21], [-1.14, 2.74, 28.92], [-2.11, 4.05, 26.62], [9.49, 2.6, 24.34], [-1.26, 2.7, 22.13], [7.93, 2.37, 33.52], [7.28, 0.88, 31.21], [8.89, 1.06, 28.92], [7.92, 2.37, 26.62], [7.25, 0.84, 24.34], [8.75, 0.91, 22.08], [2.11, 10.21, 33.52], [1.46, 8.72, 31.21], [3.07, 8.9, 28.92], [2.1, 10.21, 26.62], [1.32, 8.68, 24.47], [3.08, 8.89, 22.64], [-0.16, 8.53, 33.52], [-0.81, 7.04, 31.21], [0.8, 7.22, 28.92], [-0.17, 8.53, 26.62], [-0.83, 6.96, 24.34], [1.0, 7.17, 22.09], [-2.42, 6.85, 33.52], [-3.07, 5.36, 31.21], [-1.46, 5.54, 28.92], [-2.43, 6.85, 26.62], [-3.08, 5.35, 24.13], [-1.36, 5.49, 21.82]], "relaxed_positions_A": [[4.59, 0.88, 6.8], [1.53, 0.89, 6.8], [3.06, 3.53, 6.8], [-0.01, 3.54, 8.61], [3.07, 1.77, 9.26], [12.28, 0.0, 9.81], [1.54, 2.66, 11.75], [-1.54, 2.66, 11.75], [3.07, 0.0, 11.75], [0.0, 0.0, 13.63], [0.0, 3.55, 14.26], [3.07, 1.77, 14.91], [-1.58, 4.46, 16.7], [1.54, 4.46, 16.73], [-0.01, 1.74, 16.73], [3.06, 1.79, 18.94], [2.98, 5.22, 19.4], [-0.07, 3.57, 19.47], [1.51, 6.2, 6.8], [-1.54, 6.21, 6.8], [-0.01, 8.85, 6.8], [-3.09, 8.86, 8.61], [-0.01, 7.09, 9.26], [9.21, 5.32, 9.81], [-1.54, 7.98, 11.75], [7.68, 7.98, 11.75], [0.0, 5.32, 11.75], [-3.07, 5.32, 13.63], [-3.07, 8.87, 14.26], [0.01, 7.11, 14.93], [-4.64, 9.76, 16.72], [-1.5, 9.78, 16.73], [-3.07, 7.07, 16.71], [-0.1, 7.16, 19.12], [6.08, 0.13, 19.4], [-3.09, 8.86, 19.48], [10.73, 0.88, 6.8], [7.67, 0.89, 6.8], [9.2, 3.53, 6.8], [6.13, 3.54, 8.61], [9.21, 1.77, 9.26], [6.14, 0.0, 9.81], [7.68, 2.66, 11.75], [4.61, 2.66, 11.75], [9.22, 0.0, 11.75], [6.14, 0.0, 13.63], [6.14, 3.55, 14.26], [9.22, 1.77, 14.93], [4.56, 4.47, 16.73], [7.69, 4.47, 16.71], [6.15, 1.76, 16.72], [9.31, 1.84, 19.13], [-3.09, 5.34, 19.37], [6.15, 3.58, 19.48], [7.66, 6.2, 6.8], [4.6, 6.21, 6.8], [6.13, 8.85, 6.8], [3.06, 8.86, 8.61], [6.14, 7.09, 9.26], [3.07, 5.32, 9.81], [4.61, 7.98, 11.75], [1.54, 7.98, 11.75], [6.14, 5.32, 11.75], [3.07, 5.32, 13.63], [3.07, 8.87, 14.26], [6.13, 7.1, 14.93], [1.54, 9.78, 16.83], [4.61, 9.75, 16.84], [3.05, 7.1, 16.84], [6.13, 6.99, 19.13], [-6.02, 10.64, 19.4], [3.06, 8.9, 19.79], [5.65, 0.67, 33.56], [-1.14, 9.81, 31.24], [0.47, 10.0, 28.95], [5.64, 0.66, 26.65], [-1.18, 9.84, 24.31], [0.54, 9.86, 21.98], [7.59, 5.15, 33.56], [6.94, 3.65, 31.24], [8.55, 3.84, 28.95], [7.58, 5.14, 26.65], [6.95, 3.67, 24.34], [8.49, 3.79, 21.81], [5.33, 3.47, 33.56], [4.68, 1.97, 31.24], [6.29, 2.16, 28.95], [5.32, 3.46, 26.65], [4.66, 1.97, 24.27], [6.28, 2.01, 22.06], [3.06, 1.79, 33.56], [2.41, 0.29, 31.24], [4.02, 0.48, 28.95], [3.05, 1.78, 26.65], [2.41, 0.33, 24.28], [4.03, 0.41, 21.79], [-2.76, 9.63, 33.56], [-3.41, 8.13, 31.24], [-1.8, 8.32, 28.95], [-2.77, 9.62, 26.65], [-3.41, 8.14, 24.34], [-1.7, 8.26, 22.1], [7.27, 7.95, 33.56], [6.62, 6.45, 31.24], [8.23, 6.64, 28.95], [7.26, 7.94, 26.65], [6.67, 6.48, 24.34], [8.23, 6.74, 21.83], [5.0, 6.27, 33.56], [4.35, 4.77, 31.24], [5.96, 4.96, 28.95], [4.99, 6.26, 26.65], [4.37, 4.77, 24.3], [6.0, 5.08, 22.1], [2.74, 4.59, 33.56], [2.09, 3.09, 31.24], [3.7, 3.28, 28.95], [2.73, 4.58, 26.65], [2.11, 3.1, 24.27], [3.78, 3.32, 21.79], [0.48, 2.91, 33.56], [-0.17, 1.41, 31.24], [1.44, 1.6, 28.95], [0.47, 2.9, 26.65], [-0.15, 1.45, 24.31], [1.38, 1.65, 21.79], [10.5, 1.23, 33.56], [3.71, 10.37, 31.24], [5.32, 10.56, 28.95], [10.49, 1.22, 26.65], [3.74, 10.49, 24.48], [11.3, -0.05, 21.98], [0.8, 0.11, 33.56], [6.29, 9.25, 31.24], [-4.38, 9.44, 28.95], [0.79, 0.1, 26.65], [6.28, 9.28, 24.36], [-4.5, 9.55, 22.06], [4.68, 9.07, 33.56], [4.03, 7.57, 31.24], [5.64, 7.76, 28.95], [4.67, 9.06, 26.65], [4.1, 7.51, 24.48], [5.6, 7.9, 22.09], [2.42, 7.39, 33.56], [1.77, 5.89, 31.24], [3.38, 6.08, 28.95], [2.41, 7.38, 26.65], [1.78, 5.91, 24.35], [3.5, 6.24, 21.97], [0.15, 5.71, 33.56], [-0.5, 4.21, 31.24], [1.11, 4.4, 28.95], [0.14, 5.7, 26.65], [-0.5, 4.23, 24.33], [1.27, 4.49, 22.03], [-2.11, 4.03, 33.56], [9.53, 2.53, 31.24], [-1.15, 2.72, 28.95], [-2.12, 4.02, 26.65], [9.48, 2.59, 24.34], [-1.25, 2.69, 22.11], [7.91, 2.35, 33.56], [7.26, 0.85, 31.24], [8.87, 1.04, 28.95], [7.9, 2.34, 26.65], [7.25, 0.86, 24.35], [8.8, 0.94, 22.09], [2.09, 10.19, 33.56], [1.44, 8.69, 31.24], [3.05, 8.88, 28.95], [2.08, 10.18, 26.65], [1.33, 8.69, 24.48], [3.06, 8.89, 22.6], [-0.17, 8.51, 33.56], [-0.82, 7.01, 31.24], [0.79, 7.2, 28.95], [-0.18, 8.5, 26.65], [-0.84, 6.98, 24.35], [0.94, 7.21, 22.08], [-2.43, 6.83, 33.56], [-3.09, 5.33, 31.24], [-1.47, 5.52, 28.95], [-2.44, 6.82, 26.65], [-3.09, 5.35, 24.2], [-1.38, 5.51, 21.82]], "largest_force_eV_per_A": 0.05}, "run_times": ["structure search with the learned potential PET-MAD and D3 (186 atoms): 407 s on 16 vCPUs (AMD EPYC).", "r²SCAN+rVV10 relaxation of a slab in our DFT code, 5 runs (72 to 186 atoms): 43 to 545 s each on 16 vCPUs (AMD EPYC, Intel Xeon).", "r²SCAN+rVV10 single point of a slab in our DFT code, 5 runs (72 to 186 atoms): 35 to 515 s each on 16 vCPUs (AMD EPYC, Intel Xeon)."]}